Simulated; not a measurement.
{"formula": "In2Si2O7", "space_group": "Fd-3m", "property": "lattice thermal conductivity", "of": {"temperature_K": 300}, "method": {"name": "the phonons' Boltzmann equation with three-phonon, four-phonon and isotope scattering, and wave-like tunnelling between branches, on forces from r²SCAN", "program": "The DFT code, phono3py 4.13 and FourPhonon 1.3, with our own scripts for the force constants", "known_error": "In our test of r²SCAN near 300 K on 44 crystals that are bonded in three dimensions, it lay typically 13% above single crystals' measured values and 50% above polycrystals', and one in ten was off by a factor of 2."}, "notes": ["The conductivity is a mean over directions, for the perfect lattice as it is at 0 K, whether or not that survives to this temperature.", "The force constants were fitted to the forces in 32 randomly displaced supercells, with Born charges found by perturbation theory with r²SCAN.", "The strongest bonds set the cubic forces' share, which says little of a loosely held atom.", "The carriers' medians are weighted by the heat that each mode carries, and that of the free path needn't be the product of the other two. These medians follow whichever modes still carry the heat, so more scattering can raise them.", "Branches are counted from the lowest at each wavevector.", "The phonons' mesh has 343 wavevectors, and a listed mode's share of the heat is that of all its equivalent wavevectors together. The modes nearest Γ also stand for the longer waves that the mesh misses, so their shares, and those of the lowest frequencies, depend on the mesh.", "Tunnelling between branches is in the conductivity, and is left out of the shares of the heat and of the medians.", "The grains' walls are taken to scatter every phonon.", "Wavevectors q are in the reciprocal axes of the conventional cell.", "The remaining notes are on the crystal's structure and ground state.", "A real form can lie above another if it is made at high pressure or temperature. DFT can also misrank two forms, as r²SCAN puts rutile above anatase, and hcp Co above bcc.", "The gap in r²SCAN is typically 20 to 30% too narrow, by our tests."], "caution": "The crystal's structure or ground state is in some doubt; see the notes after the results.", "structure": {"origin_choice": 2, "cell": {"a": 9.432}, "sites": [["In", "16c", 0, 0, 0], ["Si", "16d", 0.5, 0.5, 0.5], ["O", "8a", 0.125, 0.125, 0.125], ["O", "48f", 0.4289, 0.125, 0.125]], "relaxed_in": "r²SCAN", "starting_structure": "a measured one from the Crystallography Open Database"}, "values": {"conductivity_W_per_m_K": 4.1, "isotopically_pure_conductivity_W_per_m_K": 4.1, "conductivity_in_100_nm_grains_W_per_m_K": 3.4, "frequency_below_which_heat_is_carried_in_100_nm_grains_cm-1": {"50%": 140, "90%": 553}, "percent_of_heat_by_the_lowest_three_branches_in_100_nm_grains": 17, "lattice_thermal_diffusivity_mm2_per_s": 1.4, "isochoric_heat_capacity_MJ_per_m3_K": 2.93, "heat_carriers": {"median_free_path_nm": 6.4, "median_speed_km_per_s": 3.4, "median_lifetime_ps": 1.9, "percent_of_heat_capacity_that_carries_half_the_heat": 0.71}, "frequency_below_which_heat_is_carried_cm-1": {"50%": 90, "90%": 523}, "percent_of_heat_by_frequency_cm-1": {"0 to 100": 51, "100 to 200": 14, "200 to 300": 9, "300 to 400": 7, "400 to 500": 8, "500 to 600": 7, "over 600": 4}, "percent_of_heat_by_branch": {"1": 10, "2": 10, "3": 1, "4": 4, "5": 2, "6": 28, "7 to 66": 43}, "modes_that_carry_the_most_heat": [{"branch": 6, "at": "q = (2/7, 0, 0)", "equivalent_wavevectors": 6, "frequency_cm-1": 83, "speed_km_per_s": 7.4, "lifetime_ps": 16, "percent_of_heat": 16.4}, {"branch": 1, "at": "q = (1/7, 1/7, 1/7)", "equivalent_wavevectors": 8, "frequency_cm-1": 39, "speed_km_per_s": 4.1, "lifetime_ps": 17, "percent_of_heat": 7.8}, {"branch": 2, "at": "q = (1/7, 1/7, 1/7)", "equivalent_wavevectors": 8, "frequency_cm-1": 39, "speed_km_per_s": 4.1, "lifetime_ps": 17, "percent_of_heat": 7.8}, {"branch": 6, "at": "q = (1/7, 1/7, 1/7)", "equivalent_wavevectors": 8, "frequency_cm-1": 67, "speed_km_per_s": 7.2, "lifetime_ps": 4.8, "percent_of_heat": 6.7}, {"branch": 6, "at": "q = (2/7, 2/7, 0)", "equivalent_wavevectors": 12, "frequency_cm-1": 106, "speed_km_per_s": 6.1, "lifetime_ps": 3.8, "percent_of_heat": 4.3}, {"branch": 7, "at": "q = (3/7, 1/7, 1/7)", "equivalent_wavevectors": 24, "frequency_cm-1": 121, "speed_km_per_s": 5.0, "lifetime_ps": 1.6, "percent_of_heat": 2.2}, {"branch": 4, "at": "q = (2/7, 2/7, 0)", "equivalent_wavevectors": 12, "frequency_cm-1": 63, "speed_km_per_s": 3.4, "lifetime_ps": 3.8, "percent_of_heat": 1.4}, {"branch": 1, "at": "q = (2/7, 0, 0)", "equivalent_wavevectors": 6, "frequency_cm-1": 37, "speed_km_per_s": 3.3, "lifetime_ps": 5.3, "percent_of_heat": 1.1}], "heat_capacity_weighted_anharmonic_linewidth_percent_of_frequency": 3.5, "cubic_forces_at_classical_thermal_displacements_percent_of_harmonic": 10, "four_phonon_percent_of_heat_carrying_phonons_scattering": 9, "tunnelling_percent_of_conductivity": 24}, "ground_state": {"method": "r²SCAN", "program": "dft", "energy_above_hull_meV_per_atom": 113, "magnetic_order": "none"}, "notes_on_the_results": {"notes": ["The conductivity would be 11% higher without four-phonon scattering, and unchanged in the relaxation-time approximation.", "Our own correction for the longest sound waves, which phono3py's mesh samples poorly, gives 13% of the conductivity.", "Tunnelling isn't calculated again for the mean values without four-phonon scattering, with one isotope of each element and in grains, but is held at 0.97 W/(m K).", "By the fitted force constants, the lowest optical mode at Γ is 51 cm⁻¹, with 100% of its kinetic energy on In; and the lowest mode of the waves that double the cell, at L, is 52 cm⁻¹, moving the atoms mostly across the wavevector, with 100% of its kinetic energy on In.", "A separate calculation of its harmonic spectrum, by frozen waves, found no imaginary mode at its own wavevectors.", "The remaining notes are on the crystal's structure and ground state.", "The crystal lies 113 meV per atom above another structure of this formula, a measured one (COD 8101227) in space group C2/m."]}, "run_times": {"this_property": ["Drawing of randomly displaced supercells: 2 s on 4 vCPUs (AMD EPYC).", "r²SCAN single point, 36 runs: from 8 s (110 atoms, 4 k-points) to 28 s (110 atoms, 12 k-points) on 16 vCPUs (AMD EPYC), summing to 8.7 min.", "r²SCAN DFPT permittivity and Born charges with their ground state (22 atoms, 4×4×4 k-mesh, further k-points of its own for the field's response): 15 s on 16 vCPUs (AMD EPYC).", "phono3py and FourPhonon, phonon Boltzmann transport with three-phonon scattering and randomly sampled four-phonon processes, after a fit of force constants to given forces (22 atoms, 343 three-phonon q-points): 95 s on 16 vCPUs (AMD EPYC).", "Together these used 2.8 vCPU-hours."]}}